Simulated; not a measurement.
{"formula": "HfZr5In6", "space_group": "Immm", "property": "orbital make-up of the electronic states", "method": {"name": "r²SCAN, with Löwdin's projections of the states", "program": "our DFT code", "known_error": "In our tests on 61 crystals, our DFT code and VASP agreed within 0.05 eV on a centre and 1 point on a share nine times in ten, but another choice of orbitals often changes a share by 10 to 60% of itself, and typically moves a centre by 0.1 eV, or by 0.3 for an early metal's d and 0.7 for a metal's p."}, "notes": ["Our DFT code projects the states on free atoms' orbitals, made orthogonal by Löwdin's method, and our own script averages over energy, so counts and shares are approximate.", "A shell's centre is the mean energy of the middle 80% of its filled states, over all its element's atoms, and its marks are the means around their 10% and 90% points. Its count includes its share of the bonds, so a formally empty shell has one too.", "Energies are from the Fermi level, and states are counted down to −17 eV. A shell may have gaps between its marks, so its centre is a mean and needn't be a level. Weight in a distant band can pull a mark far out, and the centre too.", "Densities of states are of both spins, and are converged to about 5%, except beside narrow peaks and in dips. Those at the Fermi level are averaged over about 0.1 eV, so beside a steep edge they take in its tail.", "The rest of the states lies in shells that aren't named, such as most elements' outer s, or in no orbital, as between the atoms. Most metals' empty p shells aren't projected on, so their neighbours' counts and shares take in part of that weight.", "These states are calculated without spin–orbit coupling, which would split Hf 5d and In 5p."], "structure": {"cell": {"a": 4.438, "b": 8.862, "c": 13.323}, "sites": [["Hf", "2a", 0, 0, 0], ["Zr", "2d", 0.5, 0, 0.5], ["Zr", "4i", 0, 0, 0.3331], ["Zr", "4j", 0.5, 0, 0.1651], ["In", "4h", 0, 0.25, 0.5], ["In", "8l", 0, 0.25, 0.1664]], "relaxed_in": "r²SCAN", "starting_structure": "a calculated one from the Alexandria database"}, "values": {"filled_shells": {"Hf 5d": {"electrons_per_atom": 3.0, "centre_eV": -1.73, "lower_mark_eV": -5.2, "upper_mark_eV": -0.3}, "Zr 4d": {"electrons_per_atom": 3.1, "centre_eV": -1.58, "lower_mark_eV": -4.7, "upper_mark_eV": -0.3}, "In 5s": {"electrons_per_atom": 1.0, "centre_eV": -6.2, "lower_mark_eV": -8.4, "upper_mark_eV": -3.0}, "In 5p": {"electrons_per_atom": 2.3, "centre_eV": -2.85, "lower_mark_eV": -6.7, "upper_mark_eV": -0.9}}, "states_at_the_fermi_level_per_eV_per_atom": 0.59, "mean_states_per_eV_per_atom_in_ranges_from_the_fermi_level": {"−1.5 to 0 eV": 0.72, "−0.3 to 0 eV": 0.66, "0 to 0.3 eV": 0.51, "0 to 1.5 eV": 0.54}, "shares_at_the_fermi_level_percent": {"Zr 4d": 65, "In 5p": 15, "Hf 5d": 13, "In 5s": 2, "the rest": 5}, "states_at_the_fermi_level_per_eV_per_atom_of_its_element": {"Hf 5d": 0.9, "Zr 4d": 0.93, "In 5s": 0.024, "In 5p": 0.18}}, "ground_state": {"method": "r²SCAN", "program": "our DFT code", "energy_above_hull_meV_per_atom": 0, "magnetic_order": "none"}, "notes_on_the_results": {"notes": ["Within 1.5 eV of the Fermi level the density of states, per eV and atom and averaged over about 0.1 eV, is highest (0.95) at −0.65 eV. It stays above half of that from −2.93 to +0.47 eV, which reaches beyond those 1.5 eV. Within 1.5 eV of the Fermi level it is lowest (0.42) at +0.70 eV."]}, "run_times": {"this_property": ["Our DFT code, r²SCAN single point with density of states (12 atoms, 9×9×9 k-mesh, 17×17×17 k-mesh for the density of states): 1.8 min on 16 vCPUs (AMD EPYC)."]}}